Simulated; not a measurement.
{"formula": "BiAuIn4Se8", "space_group": "R3m", "property": "effective masses", "method": {"name": "r²SCAN+rVV10 without spin–orbit coupling or phonons, as the bare bands' conductivity masses, averaged over each edge's carriers at 300 K", "program": "The DFT code and BoltzTraP2 26.3.1", "known_error": "In our tests against HSE06 with spin–orbit coupling, r²SCAN's mean masses were 8% off for the electrons of 12 semiconductors and 13% off for the holes of nine, which were mostly too light."}, "notes": ["A carrier's mass is the harmonic mean over directions.", "The distance to the next band is the least at one k-point, among the states within 0.1 eV of the edge.", "Spin–orbit coupling on its heavy atoms can change the masses markedly.", "Coordinates of k are in the reciprocal axes of the conventional cell.", "The remaining notes are on the crystal's structure and ground state.", "The ground state's two gaps alone don't show whether spin–orbit coupling has inverted the bands.", "Without spin–orbit coupling, the gap in r²SCAN+rVV10 of a compound of Pb, Bi or Po can be far wider than the real one, as it is in PbTe and Bi₂Te₃."], "caution": "Some of these results are doubtful; see the notes after them.", "structure": {"cell": {"a": 8.104, "c": 19.888}, "sites": [["Bi", "3a", 0, 0, 0], ["Au", "3a", 0, 0, 0.3638], ["In", "3a", 0, 0, 0.6175], ["In", "9b", 0.1736, 0.8264, 0.8255], ["Se", "3a", 0, 0, 0.2366], ["Se", "3a", 0, 0, 0.7522], ["Se", "9b", 0.1636, 0.8364, 0.0836], ["Se", "9b", 0.1732, 0.8268, 0.5693]], "relaxed_in": "r²SCAN+rVV10", "starting_structure": "a calculated one from the Alexandria database"}, "values": {"electron_mass_mₑ": 0.24, "electron_masses_by_direction_mₑ": {"in the ab plane": 0.34, "along c": 0.16}, "electron_density_of_states_mass_mₑ": 0.37, "effective_density_of_conduction_states_at_300_K_per_cm3": 5.7e+18, "conduction_bottom_at": "near k = (0, 0, 0.31)", "distance_to_the_next_conduction_band_eV": 0.71, "hole_mass_mₑ": 1.4, "hole_masses_by_direction_mₑ": {"in the ab plane": 1.6, "along c": 1.1}, "hole_density_of_states_mass_mₑ": 7.8, "effective_density_of_valence_states_at_300_K_per_cm3": 5.5e+20, "valence_top_at": "near k = (0.12, 0.32, 1.26)", "distance_to_the_next_valence_band_eV": 0.0}, "ground_state": {"method": "r²SCAN+rVV10", "program": "dft", "energy_above_hull_meV_per_atom": 46, "magnetic_order": "none"}, "notes_on_the_results": {"notes": ["The valence band comes within 0.02 eV of its top at a point near k = (0.09, 0.46, 1) too.", "HSE06 puts the conduction bottom at Γ, so the electrons' masses may differ from these.", "HSE06 puts the valence top near k = (0.2, 0.2, 1.5), so the holes' masses may differ from these.", "Spin–orbit coupling may invert these bands, which would make these masses false."]}, "run_times": {"this_property": ["r²SCAN+rVV10 single point with band energies, 6 runs (14 atoms, 4×4×4 k-mesh): from 10 s (bands at 19 k-points) to 69 s (bands at 320 k-points) on 16 vCPUs (AMD EPYC), summing to 3.8 min.", "r²SCAN+rVV10 single point with band energies (14 atoms, 4×4×4 k-mesh, bands at 2 k-points): 17 s on 4 vCPUs (AMD EPYC).", "BoltzTraP2, band interpolation and Boltzmann transport (14 atoms, 4 bands, 641 irreducible k-points): 11 s on 4 vCPUs (AMD EPYC).", "Together these used 62 vCPU-minutes."]}}